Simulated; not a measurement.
{"formula": "Na(N2H4)2(BH4)", "space_group": "Cc", "property": "piezoelectric response", "method": {"name": "r²SCAN, from the Berry phases and stresses of strained cells, the Born charges and the vibrations at Γ, at 0 K", "program": "dft", "known_error": "In our tests of r²SCAN on three crystals like wurtzite, d₃₃ was 2 to 20% from the measured one, and a soft crystal's coefficients, or those whose electrons' and atoms' parts largely cancel, can be much further off."}, "notes": ["The H nuclei's zero-point motion is left out, and can change the response greatly where a hydrogen bond is short or a group of atoms turns easily.", "The coefficients are the independent ones of one domain, in Voigt's notation, with x along a and y in the plane of a and b. e is for a held strain, and d for a free crystal. Both change sign in the inverted crystal.", "The remaining notes are on the crystal's structure and ground state.", "The gap in r²SCAN is typically 20 to 30% too narrow, by our tests."], "caution": "Some of these results are doubtful; see the notes after them.", "structure": {"cell": {"a": 6.333, "b": 11.392, "c": 8.457, "beta": 101.6}, "sites": [["Na", "4a", 0, 0.077, 0.0011], ["B", "4a", 0.2232, 0.2515, 0.2496], ["N", "4a", 0.1973, 0.0924, 0.6558], ["N", "4a", 0.2127, 0.434, 0.668], ["N", "4a", 0.2918, 0.4086, 0.837], ["N", "4a", 0.2856, 0.0778, 0.8261], ["H", "4a", 0.0664, 0.2671, 0.14], ["H", "4a", 0.0751, 0.3874, 0.628], ["H", "4a", 0.0739, 0.1505, 0.6486], ["H", "4a", 0.1716, 0.373, 0.8855], ["H", "4a", 0.1712, 0.4797, 0.1619], ["H", "4a", 0.1683, 0.2473, 0.3803], ["H", "4a", 0.3085, 0.1323, 0.6023], ["H", "4a", 0.3119, 0.1597, 0.2255], ["H", "4a", 0.3362, 0.007, 0.3398], ["H", "4a", 0.3474, 0.3331, 0.2513], ["H", "4a", 0.405, 0.3448, 0.8411], ["H", "4a", 0.4192, 0.1293, 0.8564]], "relaxed_in": "r²SCAN", "starting_structure": "a calculated one from the Materials Cloud three-dimensional crystals database, as copied in the data set Massive Atomic Diversity"}, "values": {"largest_longitudinal_e_C_per_m2": null, "largest_longitudinal_d_pC_per_N": null, "largest_shear_d_pC_per_N": null, "size_of_hydrostatic_d_pC_per_N": null, "largest_longitudinal_g_mV_m_per_N": null, "largest_thickness_coupling_k2_percent": null, "largest_shear_thickness_coupling_k2_percent": null, "largest_clamped_film_e31f_C_per_m2": null, "largest_harvesting_figure_GPa": null, "e_C_per_m2": null, "d_pC_per_N": null}, "ground_state": {"method": "r²SCAN", "program": "dft", "energy_above_hull_meV_per_atom": 227, "magnetic_order": "none"}, "notes_on_the_results": {"notes": ["The numbers that follow are only as calculated, and are too unsure to count as results. A small error in the forces would change the coefficients e by more than a quarter, mostly through the vibration at 86 cm⁻¹. That vibration's kinetic energy is 38% N, 31% H and 23% B.", "Piezoelectric stress coefficients, with x along a and y in the plane of a and b: e₁₁ = 0.05, e₁₂ = 0.08, e₁₃ = 0.01, e₁₅ = 0.04, e₂₄ = 0.02, e₂₆ = 0.09, e₃₁ = 0.21, e₃₂ = −0.08, e₃₃ = −0.10 and e₃₅ = 0.04 C/m².", "Elastic constants, with the atoms free and no field: C₁₁ = 25.8, C₁₂ = 11.2, C₁₃ = 6.6, C₂₂ = 21.4, C₂₃ = 7.1, C₃₃ = 24.6, C₄₄ = 4.2, C₅₅ = 5.1, C₆₆ = 4.5, C₁₅ = −3.2, C₂₅ = −1.2, C₃₅ = 0.7 and C₄₆ = −1.4 GPa.", "The longitudinal e is largest in size along (x, y, z) = (0.86, 0.00, 0.50), at +0.15 C/m². Of that, +0.04 comes from the electrons with the atoms held, and +0.11 from the atoms' shifts, to which the vibration at 86 cm⁻¹ (38% N, 31% H and 23% B, by kinetic energy) gives +0.10.", "The coupling k² of a plate's longitudinal thickness vibration is too unsure to count as a result, since a strain or a vibration is so soft that a small error in its stiffness would change it by more than a quarter. A shear thickness vibration's k² is too unsure to count as a result, since a small error in the forces would change it by more than a quarter.", "A clamped film's transverse coefficient e₃₁,f is too unsure to count as a result, since a small error in the forces would change it by more than a quarter.", "The strain coefficients d are too unsure to count one by one, since together they would change by more than a quarter with C₁₁, C₂₂, … C₆₆ each 1 GPa stiffer and the vibrations stiffer by their likely error. Most of that change comes from the vibrations, the lowest of which is at 68 cm⁻¹. So stiffened, the largest longitudinal d would be 6.0 pC/N, a plate's largest voltage coefficient g would be 160 mV m/N and the largest shear coefficient would be 12.3 pC/N. The hydrostatic coefficient is too unsure to count as a result, since a small error in the forces would change it by more than a quarter.", "Without the outer atoms of its molecular groups or complex anions, the crystal is within 0.2 Å of having an inversion centre. So the effect rests on the orientation that those have here.", "Those oversensitive figures came out as follows: the longitudinal k² 3.0%, the shear k² 8.2%, e₃₁,f 0.27 C/m², e₃₁,f²/ε 1.4 GPa, the largest longitudinal d 14.5 pC/N, a plate's largest g 328.7 mV m/N, the largest shear coefficient 29.6 pC/N and the hydrostatic coefficient 4.1 pC/N."]}, "run_times": {"this_property": ["r²SCAN DFPT Γ-point phonons, permittivity and Born charges with their ground state (36 atoms, 30 k-points, further k-points of its own for the field's response): 63 s on 16 vCPUs (Intel Xeon).", "r²SCAN single point with Berry-phase polarisation, 5 runs (36 atoms, 48 k-points): 17 to 22 s each on 4 vCPUs (Intel Xeon), summing to 1.7 min.", "r²SCAN single point with Berry-phase polarisation, 4 runs (36 atoms, 48 k-points): 9 to 17 s each on 16 vCPUs (Intel Xeon), summing to 50 s.", "Together these used 37 vCPU-minutes."]}}